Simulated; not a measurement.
{"material": "amorphous SiO₂/largely crystalline HfO₂ with an oxide layer of 75% Zr and 25% Pb", "family": "dipole layers between amorphous silica and largely crystalline hafnia", "design": {"dopant": "Zr", "codopant": "Pb", "share": 25}, "added_cations_1e14_per_cm2": {"Pb": 1.81, "Zr": 5.44}, "method": "Learned potentials made this structure. NEP89 quenched the two films, and PET-MAD relaxed them, and then, with every mass set to 25 u, melted the middle of the stack at 5000 K, held it at 3200 K for 4.5 ps, cooled it to 1400 K in 9 ps and then to 100 K, and relaxed it. r²SCAN at 500 eV (PAW, Γ point, dipole correction) then relaxed it for up to 12 steps, towards 0.12 eV/Å. Atoms tagged 0 stayed where the potentials put them, and those tagged 2 moved as one body. The undoped stacks' and crystalline oxides' values were calculated beforehand in the DFT code, with the same PAW files. A threshold shift is the vacuum step of a blank, which is the same stack with a layer of HfO₂, less this stack's.", "check_against_measurements": "This method missed its check: for six elements, differences between mean shifts were 0.32 V off, where 0.25 was allowed and predicting no change gives 0.44. That supports a large change's direction, and not its size. The other quantities are unchecked. No measured shift was compared for Pb. No measured shift was compared for Zr.", "limits": "There is no silicon channel, gate metal or fixed charge, and the layer was put at the interface by hand. The potentials have no explicit long-range electrostatics. PET-MAD's energies favour large dipoles more than r²SCAN's do, so it probably exaggerates differences between layers. The slab's free faces can set its gap. The melt's height is fixed by an assumed volume for each oxide, which the added thickness mostly repeats.", "note": "This is one small glass. Its step scatters from glass to glass by 0.6 to 1.2 V, depending on the layer, so only the mean of many is a prediction. A state's shares are as the DFT code divides it among the atoms, and another division would give other shares.", "zero_of_the_shifts": "The blank only adds HfO₂ to HfO₂, which should shift nothing, yet its vacuum step lies 0.26 ± 0.05 V from that of the stack with no layer, for an unknown cause. So the zero of these shifts is unsure by about that much, and those from the blank were mostly more negative than the measured ones. This layer's mean shift is negative from the blank and positive from the stack with no layer, so the calculation doesn't show which way it moves a threshold.", "threshold_shift_of_all_cells_V": {"mean": -0.246, "standard_error": 0.059, "cells": 128, "mean_from_the_stack_with_no_layer": 0.019}, "r2SCAN": {"vacuum_step_hafnia_less_silica_eV": -0.811, "slab_gap_eV": 3.81, "highest_filled_state_shares": {"Si": 0.0, "O": 0.95, "Hf": 0.05, "Zr": 0.0, "Pb": 0.0}, "lowest_empty_state_shares": {"Si": 0.01, "O": 0.4, "Hf": 0.08, "Zr": 0.19, "Pb": 0.33}, "threshold_shift_V": -0.984, "largest_force_left_eV_per_angstrom": 0.052, "dopants": {"Pb": {"effective_coordination_number": 3.45, "oxygen_bond_angstrom": 2.394, "share_of_its_oxygens_on_Si": 0.17, "share_of_its_oxygens_on_Hf": 0.83}, "Zr": {"effective_coordination_number": 5.0, "oxygen_bond_angstrom": 2.064, "share_of_its_oxygens_on_Si": 0.28, "share_of_its_oxygens_on_Hf": 0.6}}, "Si_O_Si_bridges": 44, "oxygens_on_one_Si": 8, "O_O_bonds": 0}, "structure_from_the_learned_potentials": {"cell_angstrom": [10.5, 10.5, 29.0], "elements": "Si O O Si O O Si O O O O O O O O O O O Si Si O Si O O O O Si Si O O Si O O Si Si O Si O Si Si O O O O Si Si O O O O O O O Si Si O O O Si Si Si O O Si O O O Si O O O Si O O O O Hf O O O O Hf O O O O Hf O O O O O O Hf O Hf O O Hf O O O O Hf Hf Hf Hf Hf O Hf Hf Hf Hf O Hf Hf Hf O Hf O O O O Hf O Hf O O O O O O O O O O Hf O O Hf O Hf O O O Zr O Pb O O Zr O O Zr O O O Pb O Zr O O O Zr O Zr", "tags": "0010011010001101100100001001101110110010011110000110110111001001011101011112112111121122221212222122122211212111212211221112211122121222112221121111111111111111111111", "positions_angstrom": [[9.808, 4.388, 6.135], [6.827, 3.411, 7.928], [1.495, 7.07, 11.757], [0.954, 9.727, 6.582], [6.502, 7.398, 5.586], [9.344, 6.884, 12.106], [3.005, 4.512, 9.381], [2.878, 5.903, 8.49], [8.43, 7.859, 9.914], [0.759, 0.532, 5.596], [5.803, 4.938, 6.138], [9.678, 7.114, 7.59], [7.727, 3.965, 12.923], [3.894, 1.244, 11.59], [9.866, 4.404, 7.749], [3.288, 8.455, 9.473], [9.176, 1.337, 12.116], [4.779, 7.23, 7.423], [6.358, 0.833, 6.57], [8.95, 8.329, 11.384], [8.28, 4.0, 5.74], [10.03, 7.358, 6.027], [0.396, 3.266, 5.642], [7.738, 0.859, 7.469], [6.215, 3.911, 10.675], [0.888, 8.255, 5.901], [6.811, 3.658, 6.332], [1.252, 8.67, 12.187], [2.311, 9.772, 11.613], [4.859, 0.7, 7.286], [0.038, 4.178, 9.205], [5.034, 6.989, 10.01], [5.796, 5.766, 12.455], [3.263, 0.778, 7.72], [5.806, 3.227, 9.243], [3.191, 4.857, 10.956], [3.914, 7.117, 8.766], [10.159, 9.804, 7.604], [5.382, 0.821, 11.009], [6.037, 6.415, 6.781], [4.265, 3.652, 8.747], [9.588, 8.038, 19.64], [5.791, 1.648, 9.683], [1.602, 3.745, 9.102], [6.248, 4.211, 12.31], [0.844, 1.93, 6.447], [7.196, 6.24, 7.94], [6.655, 10.052, 5.589], [10.175, 5.834, 5.46], [1.079, 1.438, 10.991], [10.491, 5.584, 10.053], [2.39, 1.992, 7.01], [4.065, 7.988, 12.182], [2.517, 0.713, 10.851], [7.415, 8.677, 5.983], [10.397, 9.082, 11.389], [9.751, 3.095, 10.131], [3.002, 0.791, 9.315], [9.21, 0.554, 8.116], [8.287, 7.394, 8.358], [9.97, 1.61, 10.74], [6.299, 2.237, 5.725], [8.869, 8.301, 5.339], [4.457, 8.401, 10.671], [10.222, 1.77, 7.647], [0.277, 4.857, 12.651], [8.014, 9.352, 12.235], [7.943, 0.45, 12.726], [7.6, 8.695, 7.626], [9.226, 0.562, 9.724], [2.43, 9.941, 7.25], [0.196, 6.041, 11.585], [6.231, 5.309, 19.834], [9.601, 8.582, 16.001], [4.066, 5.556, 17.909], [6.178, 8.972, 23.65], [4.609, 2.948, 15.155], [8.984, 6.329, 17.621], [2.68, 8.974, 23.652], [2.634, 2.605, 19.702], [1.161, 5.516, 17.987], [9.744, 9.562, 18.112], [5.416, 4.722, 15.952], [4.425, 6.569, 21.647], [1.238, 8.651, 13.811], [4.337, 0.091, 17.965], [4.423, 2.571, 23.224], [9.676, 6.533, 23.609], [0.927, 9.294, 21.838], [2.677, 3.72, 23.661], [6.028, 0.243, 19.945], [6.174, 1.278, 23.594], [1.225, 0.244, 17.752], [2.677, 10.409, 22.118], [0.919, 1.323, 21.639], [6.179, 10.409, 22.122], [4.423, 1.318, 21.638], [0.175, 5.806, 15.486], [9.678, 10.413, 22.124], [9.678, 8.976, 23.656], [6.57, 6.42, 17.543], [4.428, 9.292, 21.833], [7.927, 1.322, 21.642], [4.428, 7.825, 23.228], [0.972, 1.423, 19.459], [4.345, 1.41, 19.54], [0.924, 2.571, 23.228], [2.624, 4.093, 18.343], [6.172, 3.72, 23.651], [0.753, 6.796, 19.54], [7.963, 6.761, 19.475], [7.824, 7.456, 16.199], [7.93, 7.825, 23.229], [6.176, 7.92, 19.904], [6.175, 5.16, 22.127], [2.675, 5.16, 22.134], [4.392, 6.693, 19.59], [2.612, 7.86, 19.674], [0.927, 7.827, 23.233], [9.675, 1.28, 23.599], [0.611, 3.006, 18.122], [2.625, 0.094, 19.928], [4.476, 8.072, 18.012], [9.677, 5.163, 22.135], [7.93, 6.571, 21.646], [2.699, 9.225, 18.176], [2.94, 3.355, 16.419], [6.137, 2.146, 16.085], [7.928, 4.045, 21.841], [7.931, 9.294, 21.836], [2.738, 5.343, 20.049], [2.677, 6.532, 23.605], [8.035, 3.647, 17.555], [2.673, 1.278, 23.589], [0.926, 4.046, 21.846], [6.18, 6.529, 23.599], [5.987, 9.354, 18.55], [9.923, 0.176, 19.817], [4.422, 4.042, 21.836], [7.925, 2.574, 23.228], [9.674, 3.722, 23.661], [6.191, 4.376, 17.845], [4.869, 3.068, 18.585], [0.923, 6.574, 21.651], [8.083, 6.22, 14.737], [0.848, 7.679, 15.655], [5.079, 3.486, 13.25], [1.463, 1.712, 15.825], [7.793, 8.851, 17.913], [5.341, 9.734, 10.632], [4.616, 6.683, 16.178], [3.562, 6.239, 14.487], [9.491, 3.42, 15.408], [3.874, 6.007, 12.515], [8.017, 0.71, 14.311], [6.491, 0.986, 12.177], [0.864, 8.203, 17.823], [3.998, 9.597, 14.391], [3.492, 1.24, 14.898], [9.932, 4.599, 17.215], [2.808, 8.395, 16.151], [8.952, 0.709, 17.177], [5.944, 8.108, 15.634], [8.111, 1.907, 15.96], [9.633, 5.465, 19.976], [9.21, 4.846, 13.944]]}, "structure_after_r2SCAN": {"cell_angstrom": [10.5, 10.5, 29.0], "elements": "Si O O Si O O Si O O O O O O O O O O O Si Si O Si O O O O Si Si O O Si O O Si Si O Si O Si Si O O O O Si Si O O O O O O O Si Si O O O Si Si Si O O Si O O O Si O O O Si O O O O Hf O O O O Hf O O O O Hf O O O O O O Hf O Hf O O Hf O O O O Hf Hf Hf Hf Hf O Hf Hf Hf Hf O Hf Hf Hf O Hf O O O O Hf O Hf O O O O O O O O O O Hf O O Hf O Hf O O O Zr O Pb O O Zr O O Zr O O O Pb O Zr O O O Zr O Zr", "tags": "0010011010001101100100001001101110110010011110000110110111001001011101011112112111121122221212222122122211212111212211221112211122121222112221121111111111111111111111", "positions_angstrom": [[9.808, 4.388, 6.135], [6.827, 3.411, 7.928], [1.587, 7.088, 11.599], [0.954, 9.727, 6.582], [6.502, 7.398, 5.586], [9.466, 6.868, 12.046], [2.99, 4.493, 9.34], [2.878, 5.903, 8.49], [8.382, 7.801, 9.914], [0.759, 0.532, 5.596], [5.803, 4.938, 6.138], [9.678, 7.114, 7.59], [7.734, 3.914, 12.791], [3.933, 1.228, 11.563], [9.866, 4.404, 7.749], [3.316, 8.487, 9.414], [9.232, 1.309, 12.113], [4.779, 7.23, 7.423], [6.358, 0.833, 6.57], [8.998, 8.294, 11.327], [8.28, 4.0, 5.74], [10.03, 7.358, 6.027], [0.396, 3.266, 5.642], [7.738, 0.859, 7.469], [6.269, 4.024, 10.558], [0.888, 8.255, 5.901], [6.811, 3.658, 6.332], [1.265, 8.675, 12.011], [2.333, 9.781, 11.489], [4.859, 0.7, 7.286], [0.056, 4.171, 9.182], [4.987, 6.968, 10.037], [5.885, 5.841, 12.374], [3.263, 0.778, 7.72], [5.808, 3.256, 9.215], [3.152, 4.81, 10.91], [3.914, 7.117, 8.766], [10.159, 9.804, 7.604], [5.414, 0.822, 10.957], [6.037, 6.415, 6.781], [4.265, 3.652, 8.747], [9.533, 8.1, 19.291], [5.806, 1.69, 9.665], [1.604, 3.711, 9.037], [6.286, 4.278, 12.191], [0.844, 1.93, 6.447], [7.196, 6.24, 7.94], [6.655, 10.052, 5.589], [10.175, 5.834, 5.46], [1.106, 1.477, 10.987], [10.547, 5.613, 9.951], [2.39, 1.992, 7.01], [4.104, 8.071, 12.145], [2.541, 0.753, 10.825], [7.415, 8.677, 5.983], [10.43, 9.041, 11.16], [9.766, 3.114, 10.131], [3.021, 0.837, 9.3], [9.21, 0.554, 8.116], [8.287, 7.394, 8.358], [9.993, 1.627, 10.73], [6.299, 2.237, 5.725], [8.869, 8.301, 5.339], [4.466, 8.45, 10.629], [10.222, 1.77, 7.647], [0.369, 4.812, 12.492], [8.091, 9.316, 12.196], [7.982, 0.412, 12.67], [7.6, 8.695, 7.626], [9.23, 0.585, 9.719], [2.43, 9.941, 7.25], [0.315, 6.032, 11.479], [6.14, 5.383, 19.444], [9.545, 8.646, 15.661], [3.998, 5.629, 17.55], [6.109, 9.02, 23.234], [4.512, 3.018, 14.876], [8.904, 6.438, 17.247], [2.61, 9.023, 23.236], [2.557, 2.657, 19.307], [1.119, 5.631, 17.576], [9.661, 9.622, 17.772], [5.342, 4.786, 15.621], [4.355, 6.617, 21.231], [1.135, 8.694, 13.605], [4.269, 0.167, 17.536], [4.353, 2.62, 22.808], [9.607, 6.581, 23.192], [0.857, 9.342, 21.422], [2.607, 3.768, 23.245], [5.948, 0.312, 19.528], [6.104, 1.327, 23.178], [1.15, 0.336, 17.347], [2.607, 10.457, 21.702], [0.849, 1.372, 21.223], [6.109, 10.458, 21.706], [4.353, 1.367, 21.222], [0.081, 5.851, 15.177], [9.608, 10.462, 21.708], [9.609, 9.025, 23.24], [6.488, 6.496, 17.154], [4.358, 9.34, 21.416], [7.857, 1.371, 21.226], [4.359, 7.874, 22.812], [0.891, 1.496, 19.067], [4.263, 1.47, 19.129], [0.854, 2.62, 22.812], [2.546, 4.161, 17.968], [6.102, 3.768, 23.235], [0.709, 6.866, 19.156], [7.892, 6.878, 19.082], [7.775, 7.538, 15.82], [7.86, 7.874, 22.813], [6.104, 8.003, 19.514], [6.105, 5.208, 21.711], [2.606, 5.209, 21.718], [4.323, 6.779, 19.208], [2.557, 7.945, 19.295], [0.858, 7.876, 22.817], [9.605, 1.329, 23.183], [0.517, 3.112, 17.806], [2.565, 0.159, 19.515], [4.414, 8.153, 17.648], [9.607, 5.211, 21.719], [7.86, 6.62, 21.23], [2.638, 9.311, 17.803], [2.81, 3.444, 16.048], [6.036, 2.193, 15.783], [7.858, 4.094, 21.425], [7.861, 9.342, 21.42], [2.645, 5.424, 19.647], [2.607, 6.581, 23.189], [7.936, 3.726, 17.266], [2.603, 1.326, 23.173], [0.856, 4.095, 21.43], [6.11, 6.578, 23.183], [5.928, 9.426, 18.146], [9.873, 0.224, 19.456], [4.352, 4.091, 21.42], [7.855, 2.622, 22.812], [9.604, 3.771, 23.245], [6.1, 4.456, 17.511], [4.745, 3.142, 18.178], [0.853, 6.622, 21.235], [7.995, 6.266, 14.397], [0.794, 7.702, 15.398], [5.034, 3.555, 12.99], [1.349, 1.801, 15.379], [7.74, 8.862, 17.585], [5.384, 9.752, 10.516], [4.57, 6.76, 15.869], [3.466, 6.226, 14.232], [9.437, 3.484, 15.185], [3.945, 6.032, 12.34], [7.992, 0.642, 14.243], [6.544, 0.946, 12.099], [0.803, 8.295, 17.487], [4.089, 9.703, 14.189], [3.401, 1.334, 14.56], [9.84, 4.676, 16.969], [2.772, 8.415, 15.813], [8.801, 0.796, 16.98], [5.891, 8.221, 15.308], [8.022, 2.014, 15.757], [9.584, 5.505, 19.518], [9.227, 4.915, 13.722]]}, "run_times": ["melt and quench of 2 cells with the learned potential PET-MAD, 64 runs (166 atoms): 2,293 to 5,320 s each on 4 vCPUs (AMD EPYC, Intel Xeon).", "r²SCAN relaxation, 128 runs (166 atoms): 128 to 1,080 s each on 16 vCPUs (AMD EPYC, Intel Xeon).", "HSE06 single point, 4 runs (166 atoms): 468 to 737 s each on 16 vCPUs (AMD EPYC, Intel Xeon)."]}